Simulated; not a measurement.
{"formula": "ZrNb2Fe9", "space_group": "R-3m", "property": "magnetic ground state among collinear orders", "method": {"name": "r²SCAN", "program": "dft", "known_error": "On metals of V to Ni other than oxides and halides in our tests, it told rightly whether a magnet has a net moment or is an antiferromagnet in 82 of 96, made strong magnets' net moments 14% too large on average, and gave moments to 13 of 22 that have no magnetic order. Its competing phases and elements may have used any of our builds. Put on one zero, their energies agreed within 0.13 meV per atom in nine of ten, but about one magnetic run in fifty ended in another state."}, "notes": ["The moments are spins alone, and a site's is that within a sphere whose radius is about 0.4 of its atom's shortest bond.", "A label such as Fe1 counts that element's sites, in the structure's order.", "The polarisation is averaged over about 0.1 eV.", "Moments that are too large can reverse the polarisation's sign, as they do in iron.", "r²SCAN puts the magnetic metals Cr, Fe and Co too low in energy beside many of their compounds, so one that has been made can seem unstable, most of all where that element is among its competing phases.", "In our tests r²SCAN made most magnetic metals' net moments too large, a few by over half. A weak moment can be several times too large, and even a large one may not be real."], "caution": "Some of these results are doubtful; see the notes after them.", "structure": {"cell": {"a": 4.892, "c": 23.668}, "sites": [["Zr", "3a", 0, 0, 0], ["Nb", "6c", 0, 0, 0.1429], ["Fe", "3b", 0, 0, 0.5], ["Fe", "6c", 0, 0, 0.333], ["Fe", "18h", 0.1657, 0.8343, 0.2484]], "relaxed_in": "r²SCAN", "starting_structure": "a calculated one from the Alexandria database"}, "values": {"magnetic_order": "ferrimagnetic", "kind_of_order_is_decided_in_this_method": true, "net_moment_μB_per_formula_unit": 18.56, "magnetisation_T": 1.32, "site_moments_μB": {"Zr": -0.51, "Nb": -0.7, "Fe1": 2.37, "Fe2": 2.63, "Fe3": 2.49}, "spin_polarisation_at_fermi_level_percent": 18, "list_of_orders": [{"order": "parallel spins on Fe1, Fe2 and Fe3 with Zr and Nb opposed", "energy_meV_per_magnetic_atom": 0}, {"order": "spins opposed in half of the Fe1–Fe3 pairs at 2.40 Å, none of the Fe2–Fe3 pairs at 2.44 Å and none at 2.47 Å", "energy_meV_per_magnetic_atom": 27}, {"order": "spins opposed in none of the Fe1–Fe3 pairs at 2.40 Å, none of the Fe2–Fe3 pairs at 2.44 Å and all at 2.47 Å", "energy_meV_per_magnetic_atom": 125}, {"order": "spins opposed in all of the Fe1–Fe3 pairs at 2.40 Å, all of the Fe2–Fe3 pairs at 2.44 Å and none at 2.47 Å", "energy_meV_per_magnetic_atom": 254}]}, "ground_state": {"method": "r²SCAN", "program": "dft", "energy_above_hull_meV_per_atom": 31}, "notes_on_the_results": {"notes": ["By their coarse meshes of k-points, the list's energies can be several meV off.", "This is the lowest state found from 21 collinear starts. The list's distances and energies, per Fe, are from rougher runs with fewer k-points, on the structure relaxed from parallel spins. With the two compared states relaxed and with the full k-points, the best other state whose large spins aren't parallel lies 23 meV per Fe higher. The list leaves out further states, from +129 up."]}}